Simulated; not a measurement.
{"formula": "SrSmInBr6", "space_group": "P-31c", "property": "relaxed structure and formation energy", "method": {"name": "r²SCAN+rVV10", "program": "our DFT code"}, "notes": ["A learned potential took the relaxation's first steps, and DFT finished it. No distortion of lower symmetry was looked for, except any that an order of spins or orbitals brings, so the crystal may be unstable against one.", "The hull is built from a list of measured and predicted phases of these elements, in the same method. Most of those were relaxed by a learned potential and then loosely by DFT, which in a few left the potential's cell as it was.", "Through its 6 Br, Sr shares edges with 3 Sm, and corners with 6 In. Through its 6 Br, Sm shares edges with 3 Sr, and corners with 6 In. Through its 6 Br, In shares corners with 6 Sr and 6 Sm.", "Our list of phases has no other structure of this formula, so none was compared.", "Sm is calculated as trivalent, with its 4f electrons held in the core, so their moment and levels are left out. Its PAW file is pslibrary's, regenerated with an added f projector that was set by agreement with VASP.", "Holding 4f in the core leaves false steps in formation energy from one lanthanide to the next. The energy above the hull mostly cancels these steps. A frozen 4f shell overstates the lanthanides' contraction. In our r²SCAN tests against measured cells, insulators' volumes were typically 2% too large with Pr or Nd and 1 to 2% too small with Dy to Tm, against 0.5% too large with Y, La or Lu. Sm's empty 4f level may really lie below the conduction band, and narrow the gap.", "The gap in r²SCAN+rVV10 is usually too narrow, unless a real 4f level lies inside it."], "structure": {"cell": {"a": 7.654, "c": 13.301}, "sites": [["Sr", "2c", "1/3", "2/3", 0.25], ["Sm", "2d", "2/3", "1/3", 0.25], ["In", "2b", 0, 0, 0], ["Br", "12i", 0.0179, 0.3731, 0.6263]], "relaxed_in": "r²SCAN+rVV10", "before_relaxation": {"source": "a calculated one from the Alexandria database", "space_group": "P-31c", "cell": {"a": 7.745, "c": 14.076}, "sites": [["Sr", "2c", "1/3", "2/3", 0.25], ["Sm", "2d", "2/3", "1/3", 0.25], ["In", "2b", 0, 0, 0], ["Br", "12i", 0.0189, 0.373, 0.6326]]}}, "values": {"formation_energy_eV_per_atom": -1.877, "energy_above_hull_meV_per_atom": 64, "band_gap_eV": 3.12, "gap_is_direct": false, "least_direct_gap_eV": 3.35, "density_g_per_cm3": 4.1, "volume_Å3_per_atom": 37.49, "magnetic_order_without_4f_moments": "none", "dimensions_of_bonding": 3, "is_polar": false, "nearest_neighbours_Å": {"Sm–Br": 2.86, "Sr–Br": 3.03, "In–Br": 3.26}, "neighbours": {"Sr": "6 Br at 3.03 Å [SrBr₆ octahedron, angles 80 to 94°]", "Sm": "6 Br at 2.86 Å [SmBr₆ octahedron, angles 86 to 94°]", "In": "6 Br at 3.26 Å [InBr₆ octahedron, angles 84 to 96°]", "Br": "1 Sm at 2.86 Å, 1 Sr at 3.03 Å and 1 In at 3.26 Å"}, "lowest_mixture_of_other_formulas": [{"formula": "SmIn2Br5", "space_group": "Pnma", "share_of_atoms": 0.444, "formation_energy_eV_per_atom": -1.467, "structure_is_from": "Alexandria"}, {"formula": "SrBr2", "space_group": "P4/n", "share_of_atoms": 0.333, "formation_energy_eV_per_atom": -2.424, "structure_is_from": "the Materials Project"}, {"formula": "SmBr3", "space_group": "Cmcm", "share_of_atoms": 0.222, "formation_energy_eV_per_atom": -2.167, "structure_is_from": "the Materials Project"}], "energy_above_that_mixture_meV_per_atom": 64}, "notes_on_the_results": {"notes": ["The formation energy is relative to fcc Sr (ferromagnetic in r²SCAN+rVV10, unlike the real metal; the moments lower that metal by about 8 meV per Sr atom), rhombohedral Sm, fcc In and solid Br₂.", "No moments survive from a start with parallel spins.", "The band gap is indirect, from Γ to M. The least direct gap lies at Γ."], "on_the_method": {"known_error": "On compounds with a large volume per atom in our tests, it missed measured formation enthalpies by 0.06 eV per atom and volumes by 1.7% on average. Its competing phases and elements may have used any of our builds. Put on one zero, their energies agreed within 0.13 meV per atom in nine of ten, but about one magnetic run in fifty ended in another state."}}, "run_times": {"relaxation_and_ground_state": ["The learned potential PET-OMat, first guess at the structure, which DFT may not use (18 atoms): 8 s on 4 vCPUs (AMD EPYC).", "Our DFT code, r²SCAN+rVV10 single point (18 atoms, 18 k-points, spin-polarised): 33 s on 4 vCPUs (Intel Xeon).", "Our DFT code, r²SCAN+rVV10 relaxation, 2 runs (18 atoms): 8 s (75 k-points, 2 steps) and 11 s (18 k-points, 6 steps) on 16 vCPUs (Intel Xeon).", "Our DFT code, r²SCAN+rVV10 single point with band energies, 2 runs (18 atoms, 18 k-points): 10 s (bands at 9 k-points) and 14 s (bands at 19 k-points) on 16 vCPUs (Intel Xeon).", "Together these used 14 vCPU-minutes."]}}